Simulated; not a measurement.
{"formula": "Cu3NiF6", "space_group": "P-1", "property": "phonon spectrum", "method": {"name": "harmonic phonons by finite displacements in r²SCAN+U", "program": "The DFT code for the forces and phonopy 4.13 for the interpolation, with our own scripts for the force constants and sums", "known_error": "In our tests on crystals that r²SCAN makes magnetic metals, the highest optical frequency at Γ, without any longitudinal shift, was typically 4% from the measured one and at worst 19% (12 crystals), but it gave a stable ferromagnet (hcp Co) a large imaginary mode in two programs."}, "notes": ["The force constants are from frozen waves at 8 distinct wavevectors, on a superlattice that is at least 8 Å across. The softest waves were calculated again with more k-points.", "The electrons are smeared by 0.15 eV, which weakens any anomaly that comes from the Fermi surface.", "The sums over the modes are given whether or not the crystal survives to each temperature, and leave out anharmonicity, thermal expansion, the electrons' part and the spins' part.", "The k-points can move a metal's low modes far: in our tests a denser mesh raised one by half in one metal, and made a large imaginary one real in another.", "An instability that the Fermi surface causes between the calculated wavevectors could be missed, as could a weak one to a uniform strain.", "The Debye temperature is that of a Debye spectrum with the same mean frequency, and can lie far from the usual one, which rests on the sound waves.", "Wavevectors q are in the reciprocal axes of the conventional cell.", "The remaining notes are on the crystal's structure and ground state.", "r²SCAN+U can choose the wrong magnetic order, or give one to a crystal that really has none."], "caution": "Some of these results are doubtful; see the notes after them.", "values": {"has_imaginary_modes": null, "highest_frequency_cm-1": 514, "optical_frequencies_at_gamma_cm-1": [54, 78, 78, 87, 99, 120, 126, 130, 172, 189, 198, 202, 213, 222, 271, 285, 285, 322, 329, 375, 389, 403, 407, 451, 455, 502, 508], "frequencies_at_zone_boundary_cm-1": {"q = (0, 0, 1/2)": [7, 39, 53, 58, 74, 94, 103, 114, 138, 149, 160, 169, 180, 180, 193, 218, 222, 253, 295, 304, 315, 342, 349, 367, 410, 440, 462, 464, 488, 500], "q = (1/2, 0, 0)": [27, 54, 60, 70, 84, 85, 91, 111, 119, 125, 131, 168, 180, 195, 202, 214, 242, 248, 272, 316, 326, 339, 347, 394, 406, 427, 434, 477, 493, 495], "q = (1/2, 0, 1/2)": [33, 38, 52, 78, 87, 94, 107, 110, 117, 120, 136, 155, 172, 209, 210, 224, 237, 246, 259, 298, 331, 346, 349, 382, 402, 411, 434, 465, 499, 514], "q = (0, 1/2, 0)": [34, 49, 52, 67, 77, 92, 106, 116, 145, 150, 158, 159, 169, 196, 201, 218, 227, 251, 262, 325, 328, 333, 355, 400, 412, 417, 426, 475, 487, 510], "q = (0, 1/2, 1/2)": [38, 57, 67, 67, 76, 85, 94, 134, 140, 142, 154, 163, 176, 189, 206, 217, 237, 241, 263, 309, 324, 338, 343, 393, 394, 434, 437, 474, 493, 503], "q = (1/2, 1/2, 0)": [44, 49, 62, 70, 84, 84, 101, 102, 114, 128, 149, 172, 177, 184, 194, 218, 218, 269, 290, 292, 327, 340, 368, 378, 412, 426, 436, 460, 495, 503], "q = (1/2, 1/2, 1/2)": [44, 52, 66, 69, 79, 90, 93, 109, 128, 138, 138, 167, 169, 177, 193, 226, 249, 274, 287, 300, 316, 349, 369, 386, 400, 404, 449, 467, 484, 509]}, "dispersion_cm-1": {"(ζ, 0, 0)": {"ζ = 0": [0, 0, 0, 54, 78, 78, 87, 99, 120, 126, 130, 172, 189, 198, 202, 213, 222, 271, 285, 285, 322, 329, 375, 389, 403, 407, 451, 455, 502, 508], "ζ = 1/4*": [22, 35, 50, 63, 76, 81, 94, 97, 118, 132, 141, 150, 186, 201, 207, 213, 235, 254, 280, 302, 325, 335, 361, 386, 406, 420, 441, 466, 500, 501], "ζ = 1/2": [27, 54, 60, 70, 84, 85, 91, 111, 119, 125, 131, 168, 180, 195, 202, 214, 242, 248, 272, 316, 326, 339, 347, 394, 406, 427, 434, 477, 493, 495]}, "(0, ζ, 0)": {"ζ = 0": [0, 0, 0, 54, 78, 78, 87, 99, 120, 126, 130, 172, 189, 198, 202, 213, 222, 271, 285, 285, 322, 329, 375, 389, 403, 407, 451, 455, 502, 508], "ζ = 1/4*": [21, 33, 51, 69, 75, 80, 100, 113, 117, 130, 143, 172, 188, 192, 203, 211, 235, 251, 275, 304, 321, 339, 366, 393, 401, 414, 441, 465, 497, 508], "ζ = 1/2": [34, 49, 52, 67, 77, 92, 106, 116, 145, 150, 158, 159, 169, 196, 201, 218, 227, 251, 262, 325, 328, 333, 355, 400, 412, 417, 426, 475, 487, 510]}, "(0, 0, ζ)": {"ζ = 0": [0, 0, 0, 54, 78, 78, 87, 99, 120, 126, 130, 172, 189, 198, 202, 213, 222, 271, 285, 285, 322, 329, 375, 389, 403, 407, 451, 455, 502, 508], "ζ = 1/4*": [23, 31, 33, 68, 72, 84, 97, 108, 121, 124, 154, 168, 184, 188, 205, 214, 231, 260, 281, 294, 323, 332, 365, 376, 409, 424, 452, 465, 498, 502], "ζ = 1/2": [7, 39, 53, 58, 74, 94, 103, 114, 138, 149, 160, 169, 180, 180, 193, 218, 222, 253, 295, 304, 315, 342, 349, 367, 410, 440, 462, 464, 488, 500]}}, "density_of_states": {"bin_width_cm-1": 40, "percent_of_modes": [4, 12, 13, 9, 10, 8, 6, 6, 7, 5, 8, 5, 7]}, "mean_frequency_cm-1": 238, "mean_frequency_by_element_cm-1": {"Cu": 155, "Ni": 225, "F": 282}, "debye_temperature_of_the_mean_frequency_K": 457, "widest_gap_cm-1": 7, "branch_groups": [{"branches": 28, "range_cm-1": [0, 477], "kinetic_energy_percent": {"F": 59, "Cu": 31, "Ni": 11}}, {"branches": 2, "range_cm-1": [484, 514], "kinetic_energy_percent": {"F": 76, "Cu": 23}}], "zero_point_energy_meV_per_atom": 44.3, "vibrational_free_energy_meV_per_atom": {"50 K": 44, "100 K": 40, "200 K": 24, "298 K": -2, "600 K": -121, "1000 K": -337}, "vibrational_entropy_J_per_K_mol_atoms": {"50 K": 3.9, "100 K": 10.1, "200 K": 21.0, "298 K": 29.2, "600 K": 45.3, "1000 K": 57.8}, "isochoric_heat_capacity_J_per_K_mol_atoms": {"50 K": 6.1, "100 K": 12.2, "200 K": 19.0, "298 K": 21.8, "600 K": 24.1, "1000 K": 24.6}, "isochoric_specific_heat_at_298_K_J_per_g_K": 0.599, "mean_on_site_force_constant_N_per_m": {"Cu": 152, "Ni": 224, "F": 110}, "rms_displacement_along_one_axis_at_298_K_Å": null, "rms_displacement_along_one_axis_at_0_K_Å": null, "rms_displacement_by_axis_at_298_K_Å": null}, "structure": {"cell": {"a": 4.465, "b": 5.649, "c": 5.936, "alpha": 112.75, "beta": 99.4, "gamma": 89.95}, "sites": [["Cu", "1a", 0, 0, 0], ["Cu", "1c", 0, 0.5, 0], ["Cu", "1f", 0.5, 0, 0.5], ["Ni", "1g", 0, 0.5, 0.5], ["F", "2i", 0.2054, 0.1709, 0.3268], ["F", "2i", 0.2272, 0.6964, 0.3529], ["F", "2i", 0.2681, 0.6018, 0.828]], "relaxed_in": "r²SCAN+U (U = 2.4 eV on Ni)", "starting_structure": "a calculated one from the Alexandria database"}, "ground_state": {"method": "r²SCAN+U", "program": "dft", "energy_above_hull_meV_per_atom": 183, "magnetic_order": "antiferromagnetic", "kind_of_order_is_decided_in_this_method": false}, "notes_on_the_results": {"notes": ["No mode is imaginary at the wavevectors that were calculated. Between them the interpolation dips to 7i cm⁻¹ in a few modes, which is probably its own error.", "The mode of 7 cm⁻¹ at q = (0, 0, 1/2) is within the calculation's noise of zero, and so might be imaginary.", "The zone's boundary is listed only where a wave doubles the cell. The softest mode there has 67% of its kinetic energy on Cu and 33% on F. Cu moves furthest.", "The displacements are unsettled and may be far off, and the sums at 50 to 200 K are less sure than the rest, since they rest on the longest waves, which the interpolation makes too soft.", "It's calculated as a metal, without LO–TO splitting, so if the real crystal has a gap, the top of each band of modes may be too low.", "The forces are those of its calculated antiferromagnetic order at 0 K.", "The dispersion's lines are in the reciprocal axes of the conventional cell, and run from Γ up to the wave that doubles the primitive cell. A point with * is interpolated, which is least sure for the lowest branches, and can make a real mode imaginary. On a superlattice under 10 Å across, a low mode with * can be off by half or more, as one was in our test of HfVGe. Here the interpolation may well make the lowest modes too soft.", "The remaining notes are on the crystal's structure and ground state.", "The magnetic order is undecided, since the lowest states are too close to rank with confidence.", "The crystal comes out as a metal with its U, which suits insulators: a U favours moments, and an order of charges or orbitals that would open a gap can be missed."]}, "run_times": {"this_property": ["r²SCAN+U single point, 194 runs (spin-polarised): from 53 s (20 atoms, 240 k-points) to 20 min (40 atoms, 320 k-points) on 16 vCPUs, summing to 12 h.", "r²SCAN+U single point, 16 runs (40 atoms, 320 k-points, spin-polarised): 4.0 to 5.1 min each on 32 vCPUs (AMD EPYC), summing to 72 min.", "phonopy, phonon spectrum and thermal properties from given force constants (10 atoms): 2 s on 4 vCPUs (AMD EPYC).", "phonopy, phonon density of states from given force constants (10 atoms): 2 s on 4 vCPUs (AMD EPYC).", "phonopy, phonon dispersion from given force constants (10 atoms): 1 s on 4 vCPUs (AMD EPYC).", "Together these used 231 vCPU-hours."]}}